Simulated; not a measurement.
{"formula": "ZnS", "space_group": "F-43m", "property": "an insulator's onset of absorption, refractive index and limiting solar efficiency", "method": {"name": "an absorption spectrum, starting from the crystal as relaxed in r²SCAN", "program": "dft", "settings": {"gap": "own", "wavelength": 589, "thickness": 500}, "run_in": "r²SCAN", "by_quantity": ["optical gap: r²SCAN with independent particles and r²SCAN's gap, where absorption reaches 1 per μm", "birefringence: r²SCAN with independent particles and r²SCAN's gap, at 589 nm; in size", "birefringence: r²SCAN with independent particles and r²SCAN's gap, at long wavelengths; in size", "electronic permittivity: r²SCAN with independent particles and r²SCAN's gap", "refractive index: r²SCAN with independent particles and r²SCAN's gap, at 589 nm", "refractive index: r²SCAN with independent particles and r²SCAN's gap, at long wavelengths"], "in_general": "Direct transitions are summed as independent particles, usually on r²SCAN's bands, and all are moved by one shift, to the chosen method's least direct gap. Excitons, local fields, phonons and spin–orbit coupling are left out. Abbe numbers are typically a quarter too high, and absorption near the edge is often only half the measured. The DFT code gives the shifted dielectric function and the gap's transitions, from few k-points, since it interpolates by k·p theory. Our own scripts work out the absorption, indices, Kane energy and a film's limiting efficiency under NREL's ASTM G173 spectrum."}, "structure": {"cell": {"a": 5.39}, "sites": [["Zn", "4a", 0, 0, 0], ["S", "4c", 0.25, 0.25, 0.25]], "relaxed_in": "r²SCAN", "starting_structure": "a measured one from the Crystallography Open Database"}, "values": {"photon_energy_at_which_absorption_reaches_1_per_μm_in_eV": 2.73, "height_of_the_onset_of_absorption_above_the_band_gap_in_eV": 0.03, "Kane_energy_of_the_transition_across_the_least_direct_gap_in_eV": 11.09, "spread_of_the_onset_of_absorption_between_polarisations_in_eV": 0, "absorption_coefficient_at_589_nm_in_per_μm": 0, "limiting_solar_efficiency_of_a_film_500_nm_thick_in_%": 7.9, "refractive_index_at_589_nm": 2.5, "refractive_index_at_589_nm_if_that_lies_below_the_direct_gap": 2.5, "long-wave_refractive_index_by_independent_particles": 2.37, "electronic_permittivity_by_independent_particles": 5.63, "birefringence_at_589_nm": 0, "birefringence_at_589_nm_if_that_lies_below_the_direct_gap": 0, "long-wave_birefringence_by_independent_particles": 0, "Abbe_number": null}, "notes_on_the_results": {"notes": ["Optical spectrum by independent particles, in the DFT code with r²SCAN, without excitons, local fields, phonons or spin–orbit coupling. The least direct gap is the same as in r²SCAN, 2.70 eV. That is also its band gap.", "The transition across r²SCAN's least direct gap, at Γ, is allowed: its Kane energy 2|p|²/m is 11.09 eV, as a mean over polarisations. That is summed over the 3 transitions within about 0.03 eV of the lowest.", "Averaged over polarisations, absorption reaches 1 per μm (10⁴ cm⁻¹) at 2.73 eV, which is 0.03 eV above the band gap of 2.70 eV, and 10 per μm at 4.06 eV. At 589 nm (2.10 eV) there is none.", "Up to 10 eV, the mean ε₂ has peaks of 19 at 6.4 eV and 9.4 at 7.9 eV.", "With the ions held, the mean permittivity is 5.63 in the static limit, for a long-wave index of 2.37. At 589 nm the refractive index is 2.50. The index rises by 0.1236 from 656 to 486 nm, for an Abbe number of 12.2, which doesn't count, since the crystal absorbs at or near those wavelengths.", "Sunlight (AM1.5G) offers 4.0 mA/cm² above the band gap of 2.70 eV, of which a film 500 nm thick on a mirror, with no reflection at its front, absorbs 3.6. With only the radiative loss of a perfect absorber with that gap, the film's efficiency would be 7.9%."]}, "run_times": {"this_calculation": ["r²SCAN single point with independent-particle optics, 2 runs (2 atoms, 432 k-points): 6 s (1 k-point for the optics, 5 empty bands) and 11 s (9 empty bands) on 4 vCPUs (Intel Xeon)."]}}